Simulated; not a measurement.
{"case": "H as an interstitial at the interface of TiN(001) on In₀.₅Ga₀.₅As(001)", "method": "The results below are calculated by density functional theory, and not measured. Each follows the name of its functional. The learned potential PET-MAD relaxed 206 starting structures. From its lowest, the roomiest holes and displacements of the best, r²SCAN in our DFT code (PAW, 500 eV, Gaussian smearing of 0.1 eV) relaxed 31 to 0.02 eV/Å on a shifted 3×3 k-mesh, and gave the listed sites' values on 5×5. The slab has a dipole correction. Its two ends are held, at the distance that PET-MAD's relaxation or else the clean cell gave, unless r²SCAN's stress across it was over 0.3 GPa and so reset that. HSE06, also in our DFT code, ran on the whole cell at r²SCAN's structures. Its value is its difference from r²SCAN on 2×2, added to r²SCAN's. Taking that on 2×2 with another shift instead moves the energies and shifts that are given by up to 0.12 eV. For 4 of HSE06's sites our DFT code warned that a state with a gap or unpaired electrons might lie lower, which wasn't pursued. Band edges are the bulk crystal's in the same functional, placed in the cell by the potential at its atoms. For the lower density, only each region's lowest site, and any undistorted rival of a distorted one, were relaxed again by r²SCAN in a wider cell, with spin where they had it and values on 3×3. The meshes leave a change of under about 0.03 eV between the densities unresolved. A site has spin only where a moment is given. Nothing has spin–orbit coupling.", "check_against_measurements": "Too few measurements were found to check this method on compounds: r²SCAN missed 5 measured shifts of the barrier, all but one by hydrogen at an unknown density, by 0.06 eV (root mean square), against 0.14 eV for guessing no change. At contacts on Si and Ge the same method failed its checks of both segregation energies and shifts. No measurement tested a segregation or partition energy at a contact on a compound, which site is lowest, the barriers themselves, or any value in HSE06 or at the lower density.", "numerical_checks": "In 24 cases at contacts, r²SCAN single points in VASP came within 0.08 eV of our DFT code's for one segregation energy each and any shift, and a finer k-mesh moved those by up to 0.04 eV. A longer search found no lower site for that energy but for a form of Se in Si that only a dense sheet can take. A slab thinner by a fifth moved four dopants' energies at one contact by up to 0.07 eV from the semiconductor's interior and 0.13 eV from the metal's.", "limits": "This is one ordered interface at 0 K, with one dopant atom in each cell. It has no steps, dislocations, vacancies, clusters or second phases, which can dominate a real sample, and nothing tests whether so much of the dopant would dissolve.", "interface": "Calculated figures here are r²SCAN's, unless another method is named. TiN (rock salt, space group Fm-3m, with a = 4.23 Å before straining) is laid with its (001) face on In₀.₅Ga₀.₅As(001), and its [0 1 0] direction along the semiconductor's [1 1 0]. The semiconductor has r²SCAN's own lattice, and the contact is strained to fit it, by −1.5% both along that direction and across it, with a shear strain of 0.4%. That leaves it under a mean compression of 7.6 GPa, which a relaxed film lacks. That stress raises a dopant's energy inside the contact by about 0.24 eV for each 5 Å³ that it adds, and does the opposite for one that shrinks the crystal. This orientation was picked because it fits a small cell, and needn't be the one in which a real film grows. The InGaAs is an ordered stand-in for the random alloy, with In and Ga in alternate (010) planes, so that every As has two of each. The In₀.₅Ga₀.₅As ends in a plane of 4 As, with 2 bonds between those atoms. The next plane has 8 Ti and 8 N, and the one over it 8 Ti and 8 N. The bonds from the semiconductor to the contact, up to 1.2 times the sum of the covalent radii, are 4 As–Ti of 2.78 to 2.81 Å. The slab has 29 Å of the semiconductor under 15 Å of the contact. The contact's far face is held on the strained crystal's sites, and is bare. Hydrogen closes 6 of the 8 bonds of the semiconductor's far face, and lone pairs fill the rest. In r²SCAN the Fermi level lies 0.24 eV inside the bulk's conduction band. The bands stay nearly flat in this thin slab, while in a thick crystal electrons would fill that band and bend it. The learned potential PET-MAD searched over where each crystal ends and how the two lie, and r²SCAN relaxed 3 of its lowest structures. The lowest of those was taken, with chemical potentials in the middle of their range. Short anneals with that potential then found no lower arrangement of the same atoms. The search may have missed a lower structure, and kept only abrupt ones, so any mixing or further reaction of the two crystals is left out. The structure wasn't compared with a measured one.", "definitions": "The segregation energy is that of the cell with H on the lowest site found at the interface, less that with it on the lowest found in one side's interior, both as an interstitial. It is negative where the dopant prefers the interface, which reaches from about 3.4 Å under the boundary to 4.5 Å over it. The boundary is the height at which In₀.₅Ga₀.₅As, below, meets TiN. The energies in sites count from that lowest site at the interface. Every cell is neutral and has one dopant, so in an interior too the dopants form a sheet. Its carriers can pass to the other side, 1 to 2 nm away, so that reference isn't a bulk crystal's at a set Fermi level. The shift is the doped cell's barrier for electrons less the clean cell's, from the electrostatic potential at the deep atoms of each side, so that it includes any band bending in the first 1 to 2 nm. The barrier for holes changes by as much the other way. A barrier lies between the Fermi level and a band edge of bulk In₀.₅Ga₀.₅As, and is negative where the Fermi level is in that band. It wasn't tried in place of As, Ga, In, Ti or N, where it may lie lower.", "warnings": ["HSE06 had a coarse k-mesh here, on which other contacts' shifts were up to about 0.1 eV off.", "Some of these results are doubtful; see the notes after them."], "dopant_density_in_1e14_per_cm2": 1.44, "segregation_energy_eV": {"from the interior of In₀.₅Ga₀.₅As": {"r2SCAN": -1.65, "HSE06": -1.77}, "from the interior of TiN": {"r2SCAN": -2.51, "HSE06": -2.45}}, "electron_barrier_shift_eV": {"r2SCAN": 0.31, "HSE06": 0.35}, "lowest_site_at_the_interface": {"relaxed_in": "r2SCAN", "place": "the interface", "sort": "as an interstitial", "height_over_the_boundary_A": -1.5, "neighbours": "1 As at 1.54 Å", "largest_move_of_another_atom_A": 0.9}, "partition_energy_eV": {"inside TiN less inside In₀.₅Ga₀.₅As": {"r2SCAN": 0.85, "HSE06": 0.68}}, "barriers_eV": {"r2SCAN": {"clean": {"for electrons": -0.29, "for holes": 0.58}, "doped": {"for electrons": 0.02, "for holes": 0.27}}, "HSE06": {"clean": {"for electrons": -0.26, "for holes": 0.89}, "doped": {"for electrons": 0.09, "for holes": 0.54}}}, "at_a_lower_density_in_r2SCAN": {"dopant_density_in_1e14_per_cm2": 0.72, "segregation_energy_eV": {"from the interior of In₀.₅Ga₀.₅As": -1.62, "from the interior of TiN": -2.49}, "electron_barrier_shift_eV": 0.21, "neighbours_at_the_interface": "1 As at 1.52 Å"}, "sites": [{"relaxed_in": "r2SCAN", "place": "the interior of In₀.₅Ga₀.₅As", "sort": "as an interstitial", "height_over_the_boundary_A": -15.3, "neighbours": "1 As at 1.65 Å and 1 Ga at 1.76 Å", "counts_as_the_interface": false, "energy_eV": {"r2SCAN": 1.65, "HSE06": 1.77}, "raises_the_upper_ends_levels_against_the_lowers_by_eV": {"r2SCAN": 0.41}}, {"relaxed_in": "r2SCAN", "place": "the interface", "sort": "as an interstitial", "height_over_the_boundary_A": -1.5, "neighbours": "1 As at 1.53 Å", "largest_move_of_another_atom_A": 0.9, "counts_as_the_interface": true, "energy_eV": {"r2SCAN": 0.32}, "electron_barrier_shift_eV": {"r2SCAN": 0.28}}, {"relaxed_in": "r2SCAN", "place": "the interface", "sort": "as an interstitial", "height_over_the_boundary_A": -1.5, "neighbours": "1 As at 1.54 Å", "largest_move_of_another_atom_A": 0.9, "counts_as_the_interface": true, "energy_eV": {"r2SCAN": 0.0, "HSE06": 0.0}, "electron_barrier_shift_eV": {"r2SCAN": 0.31, "HSE06": 0.35}}, {"relaxed_in": "r2SCAN", "place": "the interface", "sort": "as an interstitial", "height_over_the_boundary_A": -1.4, "neighbours": "1 As at 1.54 Å", "largest_move_of_another_atom_A": 0.9, "counts_as_the_interface": true, "energy_eV": {"r2SCAN": 0.03, "HSE06": 0.04}, "electron_barrier_shift_eV": {"r2SCAN": 0.32, "HSE06": 0.36}}, {"relaxed_in": "r2SCAN", "place": "the interface", "sort": "as an interstitial", "height_over_the_boundary_A": -0.6, "neighbours": "1 Ti at 1.78 Å", "counts_as_the_interface": true, "energy_eV": {"r2SCAN": 0.28}, "electron_barrier_shift_eV": {"r2SCAN": 0.25}}, {"relaxed_in": "r2SCAN", "place": "the interior of TiN", "sort": "as an interstitial", "height_over_the_boundary_A": 6.3, "neighbours": "1 N at 1.04 Å and 3 Ti at 1.90 to 1.92 Å", "counts_as_the_interface": false, "energy_eV": {"r2SCAN": 2.63}}, {"relaxed_in": "r2SCAN", "place": "the interior of TiN", "sort": "as an interstitial", "height_over_the_boundary_A": 8.8, "neighbours": "4 Ti at 1.78 to 1.79 Å", "counts_as_the_interface": false, "energy_eV": {"r2SCAN": 2.51, "HSE06": 2.45}}], "change_in_an_electrons_potential_energy": {"about": "In r²SCAN, with the dopant on that lowest site: the median over the other atoms in slices of 4 Å, against the deep atoms of In₀.₅Ga₀.₅As.", "height_over_the_boundary_A": [-30, -26, -22, -18, -14, -10, -6, -2, 2, 7, 10, 13, 16], "eV": [0.0, 0.0, 0.0, 0.0, 0.0, 0.0, -0.02, -0.02, -0.31, -0.32, -0.31, -0.31, -0.31]}, "structures": {"about": "Cartesian positions in Å, both relaxed in r²SCAN. The doped one has the lowest site at the interface, and began from PET-MAD's relaxed structure. Atoms count from 1.", "cell": [[5.8729, 5.9222, 0.0], [-5.8729, 5.9222, 0.0], [0.0, 0.0, 65.7324]], "boundary_z": 40.46, "held_atoms": [1, 2, 3, 5, 15, 16, 17, 19, 29, 30, 31, 32, 33, 34, 145, 146, 147, 148, 155, 156, 157, 158, 165, 166, 167, 168, 175, 176, 177, 178, 185, 186, 187, 188, 195, 196, 197, 198, 205, 206, 207, 208, 215, 216, 217, 218], "clean": ["As -1.790 4.450 9.630", "As -4.232 7.402 10.061", "Ga 3.041 5.800 11.385", "As 1.421 4.546 12.761", "In -0.166 3.129 11.199", "As -1.401 7.288 12.746", "Ga -5.851 5.936 14.253", "As 4.384 4.557 15.666", "In -2.946 8.852 14.189", "As 1.488 7.284 15.711", "Ga -2.927 5.911 17.165", "As -4.407 4.554 18.622", "In -0.008 8.893 17.142", "As 4.415 7.282 18.626", "As 4.080 4.446 9.630", "As 1.642 7.404 10.060", "Ga -2.832 5.800 11.387", "As -4.452 4.545 12.762", "In -0.167 9.051 11.200", "As 4.471 7.288 12.744", "Ga 0.023 5.935 14.254", "As -1.487 4.555 15.666", "In 2.928 8.851 14.189", "As -4.387 7.285 15.711", "Ga 2.946 5.911 17.170", "As 1.465 4.554 18.628", "In -0.009 2.971 17.146", "As -1.458 7.282 18.620", "H -0.756 5.536 9.392", "H -3.301 8.143 9.139", "H -4.896 6.559 9.008", "H 5.113 5.532 9.387", "H 2.575 8.150 9.145", "H 0.983 6.566 9.000", "Ga 0.003 5.923 20.096", "As -1.471 4.559 21.559", "In 2.936 8.878 20.089", "As -4.396 7.278 21.566", "Ga 2.941 5.917 23.021", "As 1.473 4.555 24.486", "In 0.002 2.959 23.020", "As -1.463 7.281 24.512", "Ga 5.866 5.928 25.967", "As 4.393 4.570 27.439", "In 2.932 2.965 25.968", "As 1.487 7.266 27.439", "Ga -2.932 5.918 28.858", "As -4.389 4.551 30.315", "In 0.004 8.880 28.866", "As 4.413 7.277 30.432", "Ga -0.048 5.965 31.835", "In -2.965 2.989 31.849", "Ga -5.865 5.919 20.096", "As 4.409 4.552 21.557", "In -2.934 8.874 20.089", "As 1.469 7.284 21.564", "Ga -2.932 5.917 23.042", "As -4.403 4.555 24.512", "In 0.002 8.881 23.038", "As 4.407 7.281 24.485", "Ga 0.015 5.910 25.967", "As -1.447 4.540 27.433", "In 2.948 8.870 25.968", "As -4.418 7.296 27.434", "Ga 2.940 5.918 28.947", "As 1.468 4.559 30.432", "In 0.004 2.957 28.948", "As -1.476 7.286 30.315", "Ga -5.816 5.872 31.835", "In -2.899 8.848 31.849", "As -1.523 4.620 33.316", "As -4.341 7.217 33.316", "Ga 2.941 5.919 34.579", "As 1.567 4.490 35.988", "In 0.004 2.958 34.610", "As -1.420 7.214 36.494", "Ga -0.234 0.237 37.658", "As 3.912 5.074 39.121", "In 2.867 3.040 37.737", "As 1.971 6.764 39.122", "As -1.385 10.414 33.303", "As 1.393 7.345 33.304", "Ga -2.932 5.919 34.936", "As -4.444 4.623 36.494", "In 0.004 8.880 34.971", "As 4.315 7.348 35.988", "Ga 0.244 5.679 37.658", "As -0.820 3.924 39.094", "In 3.015 8.798 37.737", "As 0.830 1.992 39.094", "Ti -1.435 4.424 41.794", "N 2.943 5.920 41.914", "Ti -2.934 2.962 43.940", "N 1.474 4.440 43.949", "Ti 1.471 7.404 46.086", "N 0.006 2.959 46.102", "Ti -1.462 1.480 41.945", "N -2.934 8.885 41.802", "Ti 2.943 5.920 43.961", "N -4.397 7.400 43.930", "Ti 1.475 4.439 46.045", "N -5.866 5.920 46.092", "Ti 1.447 1.494 41.794", "N 0.006 8.881 41.759", "Ti -5.861 5.915 43.945", "N -1.463 7.402 43.918", "Ti -1.458 10.358 46.086", "N -2.930 5.920 46.082", "Ti -4.394 4.434 41.916", "N 0.006 5.920 41.825", "Ti 0.006 8.881 43.929", "N -1.463 4.441 43.930", "Ti -1.463 7.401 46.025", "N -2.930 2.959 46.090", "Ti 1.490 7.372 41.794", "N 0.006 2.959 41.908", "Ti 0.001 5.925 43.945", "N -1.462 1.478 43.949", "Ti -1.466 4.443 46.083", "N 2.943 5.920 46.103", "Ti 1.475 4.439 41.945", "N -5.866 5.920 41.825", "Ti 0.006 2.959 43.960", "N -1.460 10.361 43.933", "Ti -1.462 1.479 46.045", "N -2.930 8.881 46.090", "Ti 4.395 4.468 41.793", "N -2.930 5.920 41.757", "Ti -2.927 8.879 43.940", "N -4.397 4.439 43.918", "Ti -4.395 7.397 46.083", "N 0.006 8.881 46.082", "Ti -1.466 7.406 41.916", "N -2.927 2.955 41.802", "Ti -2.930 5.920 43.928", "N 1.473 7.402 43.933", "Ti -4.398 4.439 46.025", "N 0.006 5.921 46.092", "Ti 0.006 5.920 48.234", "N -1.462 1.479 48.194", "Ti -1.462 4.440 50.305", "N 2.943 5.920 50.356", "Ti -2.930 2.959 52.462", "N 1.475 4.440 52.470", "Ti 1.475 7.401 54.603", "N 0.007 2.959 54.603", "Ti 0.006 5.920 56.732", "N -1.462 1.478 56.732", "Ti 0.006 2.959 48.236", "N -1.461 10.361 48.196", "Ti -1.462 1.479 50.330", "N -2.930 8.881 50.353", "Ti 2.943 5.920 52.465", "N -4.398 7.401 52.465", "Ti 1.475 4.440 54.603", "N -5.866 5.920 54.603", "Ti 0.006 2.959 56.732", "N -1.462 10.362 56.732", "Ti -2.930 8.881 48.235", "N -4.398 4.440 48.183", "Ti -4.398 7.401 50.305", "N 0.007 8.881 50.352", "Ti -5.866 5.920 52.463", "N -1.462 7.401 52.470", "Ti -1.462 10.362 54.603", "N -2.930 5.920 54.603", "Ti -2.930 8.881 56.732", "N -4.398 4.439 56.732", "Ti -2.930 5.920 48.234", "N 1.474 7.402 48.197", "Ti -4.398 4.440 50.329", "N 0.006 5.920 50.353", "Ti 0.007 8.881 52.462", "N -1.462 4.440 52.465", "Ti -1.462 7.401 54.603", "N -2.930 2.959 54.603", "Ti -2.930 5.920 56.732", "N 1.475 7.401 56.732", "Ti -2.930 2.959 48.235", "N 1.475 4.440 48.194", "Ti 1.474 7.401 50.305", "N 0.007 2.959 50.356", "Ti 0.006 5.920 52.463", "N -1.462 1.479 52.470", "Ti -1.462 4.440 54.603", "N 2.943 5.920 54.603", "Ti -2.930 2.959 56.732", "N 1.475 4.439 56.732", "Ti 2.943 5.920 48.236", "N -4.397 7.400 48.196", "Ti 1.475 4.440 50.330", "N -5.866 5.920 50.353", "Ti 0.007 2.959 52.464", "N -1.461 10.362 52.465", "Ti -1.462 1.479 54.603", "N -2.930 8.881 54.603", "Ti 2.943 5.920 56.732", "N -4.398 7.400 56.732", "Ti -5.866 5.920 48.234", "N -1.462 7.401 48.183", "Ti -1.461 10.362 50.304", "N -2.930 5.920 50.352", "Ti -2.930 8.881 52.462", "N -4.398 4.440 52.470", "Ti -4.398 7.401 54.603", "N 0.007 8.881 54.603", "Ti -5.866 5.920 56.732", "N -1.462 7.401 56.732", "Ti 0.006 8.881 48.234", "N -1.463 4.440 48.196", "Ti -1.462 7.401 50.330", "N -2.930 2.959 50.353", "Ti -2.930 5.920 52.462", "N 1.475 7.401 52.465", "Ti -4.398 4.440 54.603", "N 0.007 5.920 54.603", "Ti 0.006 8.881 56.732", "N -1.462 4.439 56.732"], "doped": ["As -1.790 4.450 9.620", "As -4.232 7.402 10.051", "Ga 3.041 5.800 11.375", "As 1.419 4.547 12.751", "In -0.166 3.129 11.189", "As -1.404 7.289 12.737", "Ga -5.855 5.936 14.244", "As 4.379 4.558 15.657", "In -2.950 8.852 14.180", "As 1.482 7.286 15.702", "Ga -2.934 5.912 17.158", "As -4.416 4.556 18.615", "In -0.015 8.894 17.134", "As 4.406 7.284 18.616", "As 4.080 4.446 9.620", "As 1.642 7.404 10.050", "Ga -2.832 5.800 11.377", "As -4.454 4.547 12.752", "In -0.167 9.051 11.190", "As 4.469 7.289 12.735", "Ga 0.019 5.935 14.244", "As -1.493 4.557 15.657", "In 2.924 8.851 14.180", "As -4.393 7.287 15.702", "Ga 2.939 5.912 17.160", "As 1.457 4.556 18.618", "In -0.016 2.971 17.136", "As -1.467 7.284 18.613", "H -0.756 5.536 9.382", "H -3.301 8.143 9.129", "H -4.896 6.559 8.997", "H 5.113 5.532 9.377", "H 2.575 8.150 9.135", "H 0.983 6.566 8.990", "Ga -0.006 5.923 20.088", "As -1.481 4.559 21.550", "In 2.926 8.878 20.081", "As -4.410 7.282 21.556", "Ga 2.928 5.919 23.018", "As 1.457 4.558 24.484", "In -0.011 2.961 23.016", "As -1.479 7.283 24.497", "Ga 5.856 5.926 25.958", "As 4.385 4.564 27.425", "In 2.919 2.962 25.959", "As 1.459 7.279 27.427", "Ga -2.952 5.921 28.868", "As -4.412 4.559 30.333", "In -0.016 8.882 28.880", "As 4.382 7.275 30.392", "Ga -0.042 5.948 31.824", "In -2.975 2.972 31.834", "Ga -5.876 5.921 20.088", "As 4.396 4.556 21.550", "In -2.944 8.876 20.081", "As 1.459 7.285 21.556", "Ga -2.945 5.919 23.027", "As -4.416 4.559 24.497", "In -0.011 8.883 23.027", "As 4.393 7.284 24.483", "Ga -0.007 5.916 25.959", "As -1.471 4.549 27.428", "In 2.929 8.878 25.959", "As -4.430 7.294 27.428", "Ga 2.922 5.920 28.906", "As 1.458 4.569 30.393", "In -0.015 2.960 28.928", "As -1.495 7.286 30.334", "Ga -5.867 5.896 31.825", "In -2.936 8.869 31.837", "As -1.494 4.571 33.288", "As -4.417 7.270 33.293", "Ga 2.916 5.923 34.610", "As 1.532 4.563 36.097", "In -0.021 2.961 34.735", "As -1.528 7.191 36.353", "Ga -0.130 0.166 37.639", "As 4.601 4.431 39.101", "In 2.863 2.996 37.711", "As 1.347 7.284 39.124", "As -1.424 10.429 33.305", "As 1.384 7.340 33.304", "Ga -2.952 5.921 34.771", "As -4.384 4.656 36.352", "In -0.020 8.885 34.951", "As 4.278 7.301 36.099", "Ga 0.090 5.776 37.673", "As -0.859 3.922 39.106", "In 2.936 8.840 37.748", "As 0.806 2.004 39.103", "Ti -1.432 4.421 41.779", "N 2.955 5.913 41.851", "Ti -2.943 2.943 43.944", "N 1.479 4.440 43.935", "Ti 1.475 7.401 46.119", "N 0.008 2.959 46.099", "Ti -1.469 1.469 41.933", "N -2.926 8.884 41.806", "Ti 2.939 5.926 43.952", "N -4.394 7.399 43.926", "Ti 1.478 4.439 46.033", "N -5.864 5.919 46.096", "Ti 1.448 1.496 41.788", "N 0.007 8.885 41.855", "Ti -5.868 5.911 43.950", "N -1.461 7.399 43.919", "Ti -1.458 10.360 46.090", "N -2.928 5.919 46.084", "Ti -4.386 4.442 41.924", "N 0.016 5.923 41.834", "Ti 0.016 8.872 43.945", "N -1.461 4.440 43.923", "Ti -1.462 7.399 46.022", "N -2.929 2.957 46.090", "Ti 1.462 7.390 41.590", "N 0.008 2.961 41.909", "Ti 0.022 5.935 43.947", "N -1.460 1.477 43.937", "Ti -1.462 4.441 46.081", "N 2.943 5.921 46.094", "Ti 1.492 4.445 41.931", "N -5.863 5.919 41.835", "Ti 0.003 2.965 43.955", "N -1.458 10.360 43.937", "Ti -1.461 1.477 46.033", "N -2.928 8.880 46.093", "Ti 4.422 4.446 41.775", "N -2.926 5.917 41.754", "Ti -2.919 8.886 43.947", "N -4.393 4.439 43.922", "Ti -4.394 7.398 46.074", "N 0.011 8.878 46.090", "Ti -1.470 7.399 41.918", "N -2.936 2.945 41.806", "Ti -2.921 5.915 43.932", "N 1.478 7.399 43.945", "Ti -4.394 4.440 46.023", "N 0.009 5.921 46.091", "Ti 0.006 5.917 48.229", "N -1.461 1.478 48.192", "Ti -1.461 4.440 50.308", "N 2.944 5.920 50.353", "Ti -2.930 2.959 52.462", "N 1.475 4.439 52.473", "Ti 1.475 7.401 54.603", "N 0.007 2.959 54.603", "Ti 0.006 5.920 56.732", "N -1.462 1.478 56.732", "Ti 0.009 2.957 48.233", "N -1.460 10.361 48.203", "Ti -1.460 1.479 50.336", "N -2.929 8.881 50.350", "Ti 2.943 5.920 52.464", "N -4.398 7.401 52.466", "Ti 1.475 4.440 54.603", "N -5.866 5.920 54.603", "Ti 0.006 2.959 56.732", "N -1.462 10.362 56.732", "Ti -2.930 8.880 48.234", "N -4.397 4.438 48.186", "Ti -4.396 7.400 50.313", "N 0.007 8.881 50.351", "Ti -5.867 5.919 52.459", "N -1.462 7.400 52.473", "Ti -1.462 10.362 54.603", "N -2.930 5.920 54.603", "Ti -2.930 8.881 56.732", "N -4.398 4.439 56.732", "Ti -2.930 5.921 48.235", "N 1.476 7.400 48.212", "Ti -4.396 4.441 50.336", "N 0.007 5.920 50.351", "Ti 0.007 8.881 52.465", "N -1.461 4.440 52.466", "Ti -1.462 7.401 54.603", "N -2.930 2.959 54.603", "Ti -2.930 5.920 56.732", "N 1.475 7.401 56.732", "Ti -2.926 2.961 48.231", "N 1.476 4.440 48.192", "Ti 1.476 7.400 50.305", "N 0.008 2.959 50.353", "Ti 0.007 5.921 52.463", "N -1.461 1.478 52.473", "Ti -1.462 4.440 54.603", "N 2.943 5.920 54.603", "Ti -2.930 2.959 56.732", "N 1.475 4.439 56.732", "Ti 2.947 5.917 48.230", "N -4.396 7.399 48.198", "Ti 1.476 4.438 50.337", "N -5.865 5.920 50.350", "Ti 0.006 2.960 52.463", "N -1.461 10.362 52.467", "Ti -1.462 1.479 54.603", "N -2.930 8.881 54.603", "Ti 2.943 5.920 56.732", "N -4.398 7.400 56.732", "Ti -5.864 5.921 48.233", "N -1.460 7.400 48.187", "Ti -1.461 10.362 50.311", "N -2.929 5.920 50.351", "Ti -2.929 8.882 52.458", "N -4.397 4.440 52.473", "Ti -4.398 7.401 54.603", "N 0.007 8.881 54.603", "Ti -5.866 5.920 56.732", "N -1.462 7.401 56.732", "Ti 0.006 8.883 48.226", "N -1.461 4.440 48.198", "Ti -1.463 7.400 50.336", "N -2.929 2.959 50.351", "Ti -2.929 5.919 52.460", "N 1.475 7.401 52.465", "Ti -4.398 4.440 54.603", "N 0.007 5.920 54.603", "Ti 0.006 8.881 56.732", "N -1.462 4.439 56.732", "H -0.179 9.273 38.992"]}, "notes_on_the_results": {"warnings": ["In r²SCAN the Fermi level of the clean and doped cells lies at or past a band edge of In₀.₅Ga₀.₅As. Carriers then limit the shift, which depends on the method's gap and the slab's thickness.", "In HSE06 the Fermi level of the clean cell lies at or past a band edge of In₀.₅Ga₀.₅As. Carriers then limit the shift, which depends on the method's gap and the slab's thickness.", "In r²SCAN the fit leaves TiN under a mean pressure of 7.6 GPa, which can move a misfitting dopant's energy there by tenths of an eV from a relaxed film's."]}, "run_times": ["r²SCAN relaxation in our DFT code, 33 runs (218 to 219 atoms): 406 to 1,199 s each on 32 vCPUs (AMD EPYC).", "search of the dopant's sites with the learned potential PET-MAD (218 atoms): 666 s on 16 vCPUs (Intel Xeon).", "r²SCAN relaxation in our DFT code, 8 runs (219 to 437 atoms): 819 to 2,111 s each on 60 vCPUs (Intel Xeon).", "r²SCAN single point in our DFT code, 8 runs (218 to 219 atoms): 761 to 1,738 s each on 32 vCPUs (AMD EPYC).", "r²SCAN single point in our DFT code, 6 runs (219 to 437 atoms): 800 to 5,729 s each on 60 vCPUs (Intel Xeon).", "run in our DFT code that needed a larger machine (219 atoms): 844 s on 32 vCPUs (AMD EPYC).", "HSE06 single point in our DFT code, 10 runs (218 to 219 atoms): 255 to 904 s each on 60 vCPUs (AMD EPYC, Intel Xeon).", "r²SCAN single point in our DFT code, 10 runs (218 to 219 atoms): 220 to 444 s each on 16 vCPUs (AMD EPYC, Intel Xeon).", "run in our DFT code that needed a larger machine, 2 runs (219 to 437 atoms): 581 to 1,536 s each on 60 vCPUs (AMD EPYC, Intel Xeon).", "r²SCAN band edges of a bulk crystal in our DFT code, 2 runs (4 atoms): 7 to 10 s each on 16 vCPUs (AMD EPYC).", "HSE06 band edges of a bulk crystal in our DFT code (4 atoms): 16 s on 16 vCPUs (AMD EPYC)."]}